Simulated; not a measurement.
{"material": "amorphous SiO₂/largely crystalline HfO₂ with an oxide layer of 75% Ti and 25% Pm", "family": "dipole layers between amorphous silica and largely crystalline hafnia", "design": {"dopant": "Ti", "codopant": "Pm", "share": 25}, "added_cations_1e14_per_cm2": {"Pm": 1.81, "Ti": 5.44}, "method": "Learned potentials made this structure. NEP89 quenched the two films, and PET-MAD relaxed them, and then, with every mass set to 25 u, melted the middle of the stack at 5000 K, held it at 3200 K for 4.5 ps, cooled it to 1400 K in 9 ps and then to 100 K, and relaxed it. r²SCAN in our DFT code at 500 eV (PAW, Γ point, dipole correction) then relaxed it for up to 12 steps, towards 0.12 eV/Å. Atoms tagged 0 stayed where the potentials put them, and those tagged 2 moved as one body. The undoped stacks' and crystalline oxides' values were calculated beforehand in our DFT code, with the same PAW files. A threshold shift is the vacuum step of a blank, which is the same stack with a layer of HfO₂, less this stack's. The learned potential is poor for open 4f shells, so it melted La in place of Pm, and only the DFT relaxation tells the two apart. There Pm is trivalent, with its 4f electrons held in the core, so their levels are left out of the gap.", "check_against_measurements": "This method missed its check: for six elements, differences between mean shifts were 0.32 V off, where 0.25 was allowed and predicting no change gives 0.44. That supports a large change's direction, and not its size. The other quantities are unchecked. No measured shift was compared for Pm. Measured with Ti alone, in other stacks: about +0.25 V for 1 nm of its oxide (Maeng et al., Applied Physics Letters 96, 082905, 2010).", "limits": "There is no silicon channel, gate metal or fixed charge, and the layer was put at the interface by hand. The potentials have no explicit long-range electrostatics. PET-MAD's energies favour large dipoles more than r²SCAN's do, so it probably exaggerates differences between layers. The slab's free faces can set its gap. The melt's height is fixed by an assumed volume for each oxide, which the added thickness mostly repeats.", "note": "This is one small glass. Its step scatters from glass to glass by 0.6 to 1.2 V, depending on the layer, so only the mean of many is a prediction. A state's shares are as our DFT code divides it among the atoms, and another division would give other shares.", "caution": "Some of these results are doubtful; see the notes after them.", "zero_of_the_shifts": "The blank only adds HfO₂ to HfO₂, which should shift nothing, yet its vacuum step lies 0.26 ± 0.05 V from that of the stack with no layer, for an unknown cause. So the zero of these shifts is unsure by about that much, and those from the blank were mostly more negative than the measured ones. This layer's mean shift is negative from the blank and positive from the stack with no layer, so the calculation doesn't show which way it moves a threshold.", "threshold_shift_of_all_cells_V": {"mean": -0.133, "standard_error": 0.073, "cells": 127, "mean_from_the_stack_with_no_layer": 0.135}, "r2SCAN": {"vacuum_step_hafnia_less_silica_eV": -2.795, "slab_gap_eV": 1.817, "highest_filled_state_shares": {"O": 0.95, "Si": 0.04, "Hf": 0.0, "Ti": 0.0, "Pm": 0.01}, "lowest_empty_state_shares": {"O": 0.23, "Si": 0.0, "Hf": 0.04, "Ti": 0.72, "Pm": 0.0}, "threshold_shift_V": 2.061, "largest_force_left_eV_per_angstrom": 0.082, "dopants": {"Pm": {"effective_coordination_number": 4.71, "oxygen_bond_angstrom": 2.277, "share_of_its_oxygens_on_Si": 0.67, "share_of_its_oxygens_on_Hf": 0.22}, "Ti": {"effective_coordination_number": 4.29, "oxygen_bond_angstrom": 1.862, "share_of_its_oxygens_on_Si": 0.32, "share_of_its_oxygens_on_Hf": 0.5}}, "Si_O_Si_bridges": 40, "oxygens_on_one_Si": 16, "O_O_bonds": 0}, "structure_from_the_learned_potentials": {"cell_angstrom": [10.5, 10.5, 29.0], "elements": "O O Si O O O O O O O Si O O O Si Si O O Si Si O O Si Si O O Si O Si Si O Si Si Si Si Si O Si Si O Si O Si O O O O O Si O O O O O O Si O O O O O O O Si O O Si O O O O O O Hf Hf Hf O O O Hf O O O O O Hf O O O Hf Hf Hf O O O Hf O O O O O Hf O O O O O O O Hf O O O O Hf O Hf O O Hf Hf O O O Hf O O O O O Hf O Hf Hf Hf Hf O Hf O O O Hf O Hf O O O Ti Ti O O Pm Ti O O O O Ti O Ti Ti O O O Pm O O", "tags": "10100010110100101111011010000011100011111111101011110000100000100001011122112221211122111112122221211212212122121111121221112222222111121112222111111111111111111111111", "positions_angstrom": [[8.362, 8.749, 9.993], [10.096, 2.97, 6.029], [0.026, 0.316, 10.885], [10.276, 7.886, 8.152], [8.275, 9.634, 7.508], [0.673, 5.413, 7.27], [8.143, 5.433, 10.459], [6.567, 9.819, 5.364], [6.354, 5.777, 15.219], [0.72, 1.291, 11.996], [7.968, 6.648, 6.378], [4.715, 4.415, 16.872], [10.433, 0.871, 7.573], [6.603, 4.826, 8.37], [5.514, 5.817, 16.563], [10.237, 1.318, 6.018], [2.816, 7.806, 14.394], [7.593, 2.959, 9.918], [5.764, 9.434, 12.648], [4.204, 4.513, 11.483], [8.426, 7.992, 5.522], [3.21, 3.477, 10.67], [2.7, 3.89, 13.891], [3.906, 7.888, 7.928], [3.762, 6.049, 11.544], [9.047, 0.356, 5.394], [1.273, 0.52, 8.404], [5.052, 3.951, 6.548], [8.095, 9.594, 5.896], [8.754, 8.41, 8.46], [5.47, 9.942, 17.921], [3.926, 9.707, 10.566], [3.214, 2.196, 9.699], [2.573, 0.771, 5.864], [4.541, 2.48, 6.999], [5.128, 10.182, 6.029], [5.437, 9.848, 11.124], [9.178, 2.803, 9.776], [8.519, 8.8, 11.624], [8.698, 7.345, 12.235], [6.99, 4.502, 9.916], [3.473, 0.742, 10.354], [0.17, 2.733, 12.474], [1.097, 6.29, 9.675], [10.287, 8.026, 14.425], [2.347, 10.496, 7.3], [5.072, 0.053, 13.661], [4.578, 6.407, 7.779], [9.758, 3.77, 15.076], [10.008, 3.405, 11.114], [5.676, 4.387, 10.871], [9.494, 1.223, 10.005], [7.896, 7.128, 7.947], [5.435, 1.147, 6.711], [3.135, 2.264, 6.203], [9.962, 4.317, 6.991], [7.403, 9.48, 12.635], [4.354, 2.448, 8.605], [2.32, 7.533, 7.689], [6.473, 6.124, 6.02], [8.878, 5.3, 6.268], [1.109, 0.936, 5.183], [3.981, 8.7, 9.316], [0.96, 6.769, 8.164], [9.624, 3.639, 8.438], [4.681, 8.892, 6.914], [5.628, 5.337, 7.171], [1.765, 1.988, 8.981], [3.78, 10.468, 5.105], [9.863, 9.686, 11.792], [2.138, 2.066, 17.909], [0.973, 10.132, 9.729], [5.803, 5.664, 21.885], [7.058, 2.162, 23.466], [8.707, 3.653, 18.285], [5.921, 2.341, 19.821], [8.526, 5.666, 22.071], [5.804, 2.163, 21.884], [5.766, 0.414, 23.841], [2.816, 7.111, 17.721], [5.764, 7.419, 23.84], [7.841, 9.469, 19.092], [2.026, 0.437, 19.913], [10.377, 9.392, 18.242], [0.511, 3.915, 23.832], [9.642, 7.415, 22.359], [3.006, 9.021, 11.71], [1.855, 7.173, 19.691], [3.426, 0.484, 16.264], [3.52, 0.416, 18.408], [10.338, 8.957, 16.112], [7.06, 9.161, 23.466], [7.083, 4.005, 19.473], [3.278, 2.165, 22.08], [5.806, 9.16, 21.883], [9.64, 3.915, 22.358], [0.512, 0.414, 23.833], [4.691, 7.596, 20.269], [8.528, 9.164, 22.072], [4.654, 3.875, 20.237], [9.915, 7.479, 20.131], [4.39, 7.417, 22.37], [1.221, 7.577, 16.522], [8.207, 7.413, 23.889], [2.952, 3.915, 23.892], [4.0, 5.792, 18.874], [5.764, 3.917, 23.841], [1.931, 3.808, 19.954], [8.205, 3.915, 23.885], [1.803, 9.164, 23.466], [9.869, 3.759, 20.144], [0.51, 7.414, 23.833], [7.13, 7.286, 20.026], [9.962, 1.995, 18.238], [5.767, 5.76, 19.745], [4.876, 0.373, 20.208], [0.832, 2.131, 19.779], [0.554, 5.659, 21.876], [9.485, 5.543, 18.378], [1.804, 5.662, 23.465], [7.059, 5.665, 23.466], [2.957, 2.427, 14.699], [2.723, 9.068, 18.381], [0.678, 0.301, 15.799], [9.641, 0.416, 22.36], [3.276, 9.167, 22.08], [2.952, 0.415, 23.895], [3.276, 5.666, 22.079], [0.551, 2.163, 21.878], [8.207, 0.413, 23.888], [4.392, 0.416, 22.372], [9.884, 0.458, 20.266], [8.514, 7.348, 18.578], [1.095, 9.012, 19.825], [5.952, 9.044, 19.822], [4.392, 3.917, 22.369], [0.621, 3.142, 15.747], [3.399, 3.963, 18.363], [6.618, 6.133, 17.845], [0.553, 9.16, 21.878], [8.524, 2.164, 22.072], [1.805, 2.164, 23.464], [2.95, 7.415, 23.894], [0.688, 5.495, 19.64], [5.218, 7.975, 13.028], [8.667, 7.879, 16.651], [8.648, 3.645, 16.273], [4.438, 1.153, 14.926], [9.108, 0.251, 18.581], [9.89, 5.302, 14.549], [9.599, 2.818, 13.701], [10.252, 5.841, 11.305], [1.652, 1.715, 16.085], [7.416, 1.607, 18.537], [4.077, 3.951, 13.032], [4.456, 7.061, 16.641], [1.789, 5.244, 17.89], [1.345, 6.769, 14.502], [5.976, 1.521, 15.774], [6.736, 0.562, 17.101], [3.342, 7.499, 12.65], [8.391, 0.034, 16.696], [4.646, 2.165, 18.334], [1.426, 3.665, 12.871], [8.08, 6.901, 14.451], [1.482, 6.686, 12.709], [2.36, 5.131, 14.825]]}, "structure_after_r2SCAN": {"cell_angstrom": [10.5, 10.5, 29.0], "elements": "O O Si O O O O O O O Si O O O Si Si O O Si Si O O Si Si O O Si O Si Si O Si Si Si Si Si O Si Si O Si O Si O O O O O Si O O O O O O Si O O O O O O O Si O O Si O O O O O O Hf Hf Hf O O O Hf O O O O O Hf O O O Hf Hf Hf O O O Hf O O O O O Hf O O O O O O O Hf O O O O Hf O Hf O O Hf Hf O O O Hf O O O O O Hf O Hf Hf Hf Hf O Hf O O O Hf O Hf O O O Ti Ti O O Pm Ti O O O O Ti O Ti Ti O O O Pm O O", "tags": "10100010110100101111011010000011100011111111101011110000100000100001011122112221211122111112122221211212212122121111121221112222222111121112222111111111111111111111111", "positions_angstrom": [[8.399, 8.679, 10.022], [10.096, 2.97, 6.029], [0.058, 0.308, 10.881], [10.276, 7.886, 8.152], [8.275, 9.634, 7.508], [0.673, 5.413, 7.27], [8.263, 5.431, 10.406], [6.567, 9.819, 5.364], [6.781, 5.722, 15.253], [0.811, 1.252, 11.978], [7.968, 6.648, 6.378], [5.117, 4.329, 16.892], [10.433, 0.871, 7.573], [6.603, 4.826, 8.37], [5.924, 5.734, 16.581], [10.237, 1.318, 6.018], [3.006, 7.684, 14.337], [7.649, 2.979, 9.968], [5.824, 9.312, 12.616], [4.272, 4.506, 11.425], [8.426, 7.992, 5.522], [3.269, 3.439, 10.686], [2.905, 3.811, 13.91], [3.906, 7.888, 7.928], [3.758, 6.021, 11.382], [9.047, 0.356, 5.394], [1.273, 0.52, 8.404], [5.052, 3.951, 6.548], [8.095, 9.594, 5.896], [8.754, 8.41, 8.46], [5.918, 9.856, 17.96], [3.952, 9.695, 10.562], [3.229, 2.174, 9.698], [2.573, 0.771, 5.864], [4.541, 2.48, 6.999], [5.128, 10.182, 6.029], [5.454, 9.857, 11.15], [9.233, 2.836, 9.81], [8.614, 8.715, 11.638], [8.94, 7.297, 12.299], [7.062, 4.527, 9.898], [3.494, 0.723, 10.353], [0.311, 2.69, 12.493], [1.11, 6.295, 9.676], [10.581, 7.975, 14.485], [2.347, 10.496, 7.3], [5.237, -0.088, 13.722], [4.578, 6.407, 7.779], [10.0, 3.647, 15.135], [10.119, 3.423, 11.166], [5.763, 4.439, 10.871], [9.536, 1.256, 10.043], [7.896, 7.128, 7.947], [5.435, 1.147, 6.711], [3.135, 2.264, 6.203], [9.962, 4.317, 6.991], [7.451, 9.308, 12.637], [4.354, 2.448, 8.605], [2.32, 7.533, 7.689], [6.473, 6.124, 6.02], [8.878, 5.3, 6.268], [1.109, 0.936, 5.183], [4.028, 8.681, 9.325], [0.96, 6.769, 8.164], [9.624, 3.639, 8.438], [4.681, 8.892, 6.914], [5.628, 5.337, 7.171], [1.769, 1.978, 9.005], [3.78, 10.468, 5.105], [9.875, 9.708, 11.81], [2.538, 1.99, 17.946], [0.97, 10.109, 9.715], [6.31, 5.554, 21.934], [7.565, 2.052, 23.515], [9.125, 3.548, 18.358], [6.347, 2.221, 19.856], [9.033, 5.556, 22.12], [6.311, 2.052, 21.933], [6.273, 0.303, 23.89], [3.202, 7.011, 17.718], [6.271, 7.308, 23.889], [8.29, 9.352, 19.169], [2.492, 0.347, 19.946], [10.812, 9.31, 18.285], [1.018, 3.804, 23.881], [10.149, 7.304, 22.408], [3.0, 8.993, 11.678], [2.294, 7.077, 19.713], [3.814, 0.429, 16.31], [3.948, 0.316, 18.419], [10.708, 8.891, 16.16], [7.567, 9.05, 23.515], [7.512, 3.89, 19.522], [3.785, 2.055, 22.129], [6.314, 9.049, 21.932], [10.148, 3.804, 22.407], [1.019, 0.303, 23.882], [5.147, 7.489, 20.325], [9.035, 9.053, 22.121], [5.108, 3.773, 20.289], [10.371, 7.369, 20.179], [4.897, 7.307, 22.419], [1.571, 7.496, 16.581], [8.715, 7.302, 23.938], [3.46, 3.804, 23.941], [4.418, 5.699, 18.91], [6.272, 3.806, 23.89], [2.385, 3.715, 20.004], [8.712, 3.804, 23.934], [2.31, 9.053, 23.515], [10.333, 3.659, 20.214], [1.018, 7.304, 23.882], [7.571, 7.164, 20.064], [10.378, 1.894, 18.313], [6.192, 5.65, 19.77], [5.334, 0.267, 20.261], [1.292, 2.038, 19.817], [1.061, 5.548, 21.925], [9.921, 5.426, 18.428], [2.311, 5.552, 23.514], [7.567, 5.554, 23.515], [3.28, 2.372, 14.732], [3.163, 8.967, 18.409], [1.098, 0.211, 15.839], [10.148, 0.305, 22.409], [3.783, 9.056, 22.129], [3.459, 0.304, 23.944], [3.784, 5.556, 22.128], [1.058, 2.052, 21.927], [8.714, 0.302, 23.936], [4.899, 0.305, 22.42], [10.369, 0.332, 20.32], [8.947, 7.225, 18.619], [1.542, 8.929, 19.849], [6.402, 8.935, 19.864], [4.9, 3.806, 22.418], [0.883, 3.019, 15.77], [3.833, 3.872, 18.39], [7.01, 6.03, 17.887], [1.06, 9.049, 21.927], [9.031, 2.053, 22.121], [2.312, 2.053, 23.513], [3.457, 7.304, 23.942], [1.138, 5.399, 19.679], [5.218, 7.866, 12.894], [9.043, 7.77, 16.704], [8.941, 3.487, 16.372], [4.786, 1.096, 14.96], [9.531, 0.151, 18.65], [10.101, 5.197, 14.661], [9.767, 2.744, 13.753], [10.333, 5.792, 11.271], [1.999, 1.664, 16.124], [7.838, 1.478, 18.591], [4.222, 3.999, 12.994], [4.845, 6.966, 16.653], [2.203, 5.136, 17.927], [1.583, 6.645, 14.522], [6.384, 1.366, 15.769], [7.168, 0.462, 17.11], [3.376, 7.428, 12.523], [8.847, -0.078, 16.76], [5.064, 2.071, 18.381], [1.604, 3.533, 12.949], [8.505, 6.828, 14.524], [1.559, 6.511, 12.735], [2.568, 5.015, 14.892]]}, "notes_on_the_results": {"known_limit": "Where our DFT code holds a lanthanide's 4f shell in the core, it uses pslibrary's PAW files with an added f projector. That projector was set by agreement with VASP, so a repeat in VASP isn't wholly independent. "}, "run_times": ["melt and quench of 2 cells with the learned potential PET-MAD, 64 runs (167 atoms): 2,032 to 8,424 s each on 4 vCPUs (AMD EPYC, Intel Xeon).", "r²SCAN relaxation in our DFT code, 128 runs (167 atoms): 123 to 1,285 s each on 16 vCPUs (AMD EPYC, Intel Xeon).", "HSE06 single point in our DFT code, 4 runs (167 atoms): 502 to 1,219 s each on 16 vCPUs (AMD EPYC, Intel Xeon)."]}